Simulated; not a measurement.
{"formula": "CsBi2Br7", "space_group": "P-1", "property": "Seebeck coefficient against doping and temperature", "of": {"carriers": "holes"}, "method": {"name": "Boltzmann equation at a constant relaxation time, on r²SCAN's bands with spin–orbit coupling and without rVV10", "program": "The DFT code and BoltzTraP2 26.3.1", "known_error": "In our only tests with gaps over 1 eV in r²SCAN, on three oxides and TiCoSb, whose gaps reach 2.2 eV, it fell short of all 14 measured coefficients, typically by a third. Our checks add no k-points between the lines that a note describes, so a value can occasionally be off by several times what they show, above all where many bands cross near an edge, as in a supercell."}, "notes": ["Each mass is that of one parabolic band with as many holes and the same conductivity or Seebeck coefficient.", "The values without an axis are for grains of all orientations side by side. In so low a symmetry the axes are the conductivity's principal ones, which are found anew at each doping and temperature.", "While one sign of carrier conducts, the coefficient depends on how the relaxation time changes with energy, and not on its length. The second set of values has scattering in proportion to the density of states, which in doped crystals missed measurements by more, nearly always falling short, and sometimes had the wrong sign.", "The highest power factor is sought among the dopings of 10¹⁷ to 10²¹ per cm³ that give the coefficient the carriers' own sign, and leave the Fermi level within 0.5 eV of the gap.", "Doping only moves the Fermi level in the static crystal's bands, which is crude at 10²¹ per cm³. Phonon drag and polarons are left out, and whether the crystal can be so doped or so heated isn't calculated.", "The remaining notes are on the crystal's structure and ground state.", "Without spin–orbit coupling, the gap in r²SCAN+rVV10 of a compound of Pb, Bi or Po can be far wider than the real one, as it is in PbTe and Bi₂Te₃.", "With spin–orbit coupling a gap in r²SCAN+rVV10 is usually too narrow, so it needn't be nearer the real one than the gap without."], "caution": "Some of these results are doubtful; see the notes after them.", "structure": {"cell": {"a": 7.518, "b": 9.559, "c": 10.575, "alpha": 76.04, "beta": 83.9, "gamma": 76.41}, "sites": [["Cs", "2i", 0.1105, 0.1377, 0.1863], ["Bi", "2i", 0.1928, 0.2946, 0.5593], ["Bi", "2i", 0.3723, 0.6404, 0.1254], ["Br", "2i", -0.0054, 0.7655, 0.1735], ["Br", "2i", 0.1309, 0.6245, 0.5717], ["Br", "2i", 0.2299, 0.0118, 0.5526], ["Br", "2i", 0.2514, 0.4861, 0.9504], ["Br", "2i", 0.3666, 0.8794, 0.9295], ["Br", "2i", 0.3981, 0.3423, 0.3247], ["Br", "2i", 0.461, 0.7919, 0.2992]], "relaxed_in": "r²SCAN+rVV10", "starting_structure": "a calculated one from the Materials Project"}, "values": {"net_doping_per_cm3": [1e+18, 1e+19, 1e+20, 1e+21], "seebeck_coefficient_microvolt_per_K": {"300 K": [703, 505, 309, 123], "600 K": [764, 565, 367, 168], "900 K": [790, 592, 393, 193]}, "seebeck_coefficient_with_scattering_by_density_of_states_microvolt_per_K": {"300 K": [625, 428, 235, 85], "600 K": [732, 534, 337, 152], "900 K": [776, 578, 380, 185]}, "seebeck_coefficient_by_axis_microvolt_per_K": {"best conducting": {"300 K": [698, 500, 306, 127], "600 K": [768, 569, 371, 173], "900 K": [793, 594, 396, 195]}, "second": {"300 K": [704, 506, 308, 121], "600 K": [760, 562, 363, 166], "900 K": [786, 588, 389, 189]}, "third": {"300 K": [710, 512, 315, 118], "600 K": [762, 564, 365, 165], "900 K": [790, 592, 393, 194]}}, "conductivity_over_relaxation_time_1e18_per_ohm_m_s": {"300 K": [0.0037, 0.037, 0.36, 2.7], "600 K": [0.0022, 0.022, 0.22, 1.9], "900 K": [0.0016, 0.016, 0.16, 1.5]}, "conductivity_over_relaxation_time_by_axis_1e18_per_ohm_m_s": {"best conducting": {"300 K": [0.0046, 0.045, 0.44, 3.4], "600 K": [0.0028, 0.027, 0.27, 2.4], "900 K": [0.0021, 0.021, 0.2, 1.8]}, "second": {"300 K": [0.0039, 0.039, 0.38, 2.8], "600 K": [0.0023, 0.023, 0.22, 1.9], "900 K": [0.0016, 0.016, 0.16, 1.5]}, "third": {"300 K": [0.0027, 0.027, 0.26, 2.0], "600 K": [0.0016, 0.016, 0.16, 1.4], "900 K": [0.0012, 0.012, 0.12, 1.0]}}, "fermi_level_below_the_valence_band_top_eV": {"300 K": [-0.15, -0.09, -0.03, 0.04], "600 K": [-0.37, -0.25, -0.13, 0.0], "900 K": [-0.6, -0.42, -0.24, -0.05]}, "conductivity_mass_in_electron_masses": {"300 K": [7.6, 7.6, 7.9, 10], "600 K": [13, 13, 13, 15], "900 K": [17, 17, 18, 19]}, "seebeck_mass_in_electron_masses": {"300 K": [5.1, 5.1, 5.1, 4.6], "600 K": [4.1, 4.0, 4.0, 3.6], "900 K": [3.3, 3.3, 3.3, 3.0]}, "highest_power_factor_over_relaxation_time_1e10_W_per_m_K2_s": {"300 K": 4.9, "600 K": 5.5, "900 K": 5.4}, "doping_at_that_power_factor_per_cm3": {"300 K": 4e+20, "600 K": 7e+20, "900 K": 1e+21}, "seebeck_coefficient_at_that_power_factor_microvolt_per_K": {"300 K": 186, "600 K": 195, "900 K": 196}, "gap_of_these_bands_eV": 2.39}, "ground_state": {"method": "r²SCAN+rVV10", "program": "dft", "energy_above_hull_meV_per_atom": 0, "magnetic_order": "none"}, "notes_on_the_results": {"notes": ["The holes are so heavy that they may hop rather than move in bands, which the calculation assumes.", "The bands have a gap of 2.39 eV, against a gap of 3.21 eV without spin–orbit coupling.", "Within 0.3 eV of their top, the valence bands have maxima at the zone-boundary point k = (0, 0.5, 0.5) (one valley), at the zone-boundary point k = (0, 0, 0.5) (one valley, 0.06 eV lower), at Γ (one valley, 0.14 eV lower) and at the zone-boundary point k = (0, 0.5, 0) (one valley, 0.20 eV lower). Here k is in the reciprocal axes of the conventional cell. Valleys with a barrier of under 15 meV between them count as one. Where two bands cross, the interpolation can make the crossing look like a valley.", "The sums count the calculated bands' states within 1.2 eV of the band edges, with BoltzTraP2's limit on the Fermi function's argument (fd._FD_XMAX) set to 60. For the second set, our script finds the mean squared velocity at each energy in bins of 0.005 meV, on up to eight randomly shifted k-meshes.", "BoltzTraP2 interpolated the bands from 477 k-points that symmetry leaves distinct, and misses further points near the edges by about 1 meV. The crystal's lattice planes lie up to 10.2 Å apart, so each k-point near a band edge was put on a line of 12 across the zone, at right angles to those planes. As a check, the sums were repeated with lines of half as many, and with a Fourier series that is smoother from one line to the next, each time with other random shifts. That changes the given tables of Seebeck coefficients and conductivities by 1% or less, with a coefficient's size taken as at least 86 μV/K and at most 500."]}, "run_times": {"this_property": ["r²SCAN single point (20 atoms, 12 k-points): 11 s on 4 vCPUs (AMD EPYC).", "r²SCAN single point (20 atoms, 60 k-points): 16 s on 16 vCPUs (AMD EPYC).", "r²SCAN single point with band energies, 2 runs (20 atoms, 12 k-points): 14 s (bands at 36 k-points) and 19 s (bands at 65 k-points) on 16 vCPUs (AMD EPYC).", "r²SCAN+SOC single point with band energies, 2 runs (20 atoms, 12 k-points): 59 s (bands at 31 k-points) and 4.1 min (bands at 171 k-points) on 16 vCPUs (Intel Xeon).", "r²SCAN+SOC single point with band energies, 2 runs (20 atoms, 12 k-points): 93 s (bands at 158 k-points) and 2.9 min (bands at 159 k-points) on 16 vCPUs (Intel Xeon).", "BoltzTraP2, band interpolation and Boltzmann transport, 3 runs (20 atoms, 23 bands): from 12 s (240 irreducible k-points) to 17 s (477 irreducible k-points) on 4 vCPUs (Intel Xeon), summing to 46 s.", "BoltzTraP2, band interpolation and search for valleys (20 atoms, 23 bands, 166 irreducible k-points): 3 s on 4 vCPUs (AMD EPYC).", "Together these used 2.8 vCPU-hours."]}}